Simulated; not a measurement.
{"formula": "Ga2TeSeS", "space_group": "Cc", "property": "spin–orbit splittings at the band edges", "method": {"name": "r²SCAN with spin–orbit coupling", "program": "dft", "known_error": "In our tests on 11 semiconductors with no atom heavier than tellurium, r²SCAN's split-off energies were typically 5% under the measured ones (in Carrier and Wei, arXiv:cond-mat/0403409), while its gaps are usually too narrow, and its spin splittings have had only one test against measurement (Sakano et al., arXiv:1205.3005)."}, "notes": ["The bands, and so the gap, were made self-consistent with spin–orbit coupling, with no atom moved.", "Coordinates of k are in the reciprocal axes of the conventional cell.", "The remaining notes are on the crystal's structure and ground state.", "The gap in r²SCAN+rVV10 is typically 20 to 30% too narrow, by our tests."], "values": {"r²SCAN_gap_without_the_coupling_eV": 1.48, "r²SCAN_gap_with_the_coupling_eV": 1.4, "valence_top_at": "near k = (0, 0.01, 0)", "conduction_bottom_at": "near k = (0, 0.01, 0)", "valence_spin_splitting_meV": 6, "valence_spin_splitting_coefficient_α_eV_Å": 0.24, "conduction_spin_splitting_meV": 10, "conduction_spin_splitting_coefficient_α_eV_Å": 0.36}, "structure": {"cell": {"a": 12.01, "b": 6.633, "c": 7.419, "beta": 119.69}, "sites": [["Ga", "4a", 0, 0.0763, 0], ["Ga", "4a", 0.1477, 0.413, 0.4764], ["Te", "4a", 0.3552, 0.3641, 0.0977], ["Se", "4a", 0.1977, 0.0878, 0.6147], ["S", "4a", 0.031, 0.4132, 0.111]], "relaxed_in": "r²SCAN+rVV10", "starting_structure": "a calculated one from the Open Quantum Materials Database"}, "ground_state": {"method": "r²SCAN+rVV10", "program": "dft", "energy_above_hull_meV_per_atom": 52, "magnetic_order": "none"}, "notes_on_the_results": {"notes": ["Without the coupling, neither edge is a threefold level that lies clear of the other bands, so no split-off energy is given.", "Spins at the valence edge: the band's two branches lie 6.3 meV apart. The edge lies 0.013 Å⁻¹ from Γ, where time reversal makes them meet, and 2.1 meV higher than the band there. Near Γ they part by 2αk, with a linear coefficient α of 0.24 eV Å along [0 1 0] and next to nothing across it. The spins keep mostly to one axis, roughly along [1 0 1]. Their component along it makes up 99% of their squared length, with each direction of k weighted by its splitting squared. Rashba's pattern makes up 58% of the spins' squared length, with the same weights.", "Spins at the conduction edge: the band's two branches lie 9.5 meV apart. The edge lies 0.013 Å⁻¹ from Γ, where time reversal makes them meet, and 1.5 meV lower than the band there. Near Γ they part by 2αk, with a linear coefficient α of 0.36 eV Å along [0 1 0], 0.30 roughly along [1 0 3], and next to nothing at right angles to both. The spins circle round the point at right angles to k, in Rashba's pattern. Their component along any one axis makes up at most 61% of their squared length, with each direction of k weighted by its splitting squared. Rashba's pattern makes up 97% of the spins' squared length, with the same weights."]}, "run_times": {"this_property": ["r²SCAN single point, 2 runs (10 atoms): 10 s (36 k-points) and 58 s (144 k-points) on 4 vCPUs.", "r²SCAN single point with band energies (10 atoms, 36 k-points, bands at 90 k-points): 10 s on 16 vCPUs (Intel Xeon).", "r²SCAN single point with band energies, 3 runs (10 atoms, 36 k-points): from 9 s (bands at 6 k-points) to 13 s (bands at 23 k-points) on 4 vCPUs (AMD EPYC), summing to 33 s.", "r²SCAN+SOC single point with band energies (10 atoms, 36 k-points, with a search for the band edges over many further k-points): 24 s on 16 vCPUs (AMD EPYC).", "Together these used 16 vCPU-minutes."]}}